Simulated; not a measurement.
{"formula": "ReB2", "space_group": "P6_3/mmc", "property": "sound speeds, the Debye temperature, and rough estimates of the thermal conductivity", "method": {"name": "Christoffel's equation for sound, starting from the crystal as relaxed in revPBE", "program": "dft", "run_in": "revPBE", "by_quantity": ["Debye temperature, longitudinal speed of sound, transverse speed of sound: revPBE, from the elastic constants"], "in_general": "The elastic constants, from strained cells in the ground state's own method, give the speeds and the Debye temperature. Cahill's model gives the conductivity of a glass, and Slack's formula a rough one for the crystal, with no scattering calculated and the anharmonicity guessed from Poisson's ratio. In our test on 51 measured crystals, with r²SCAN's elastic constants, Slack's was typically off by a factor of 2.6, either way. The ground state's own program gives the stresses. Our own scripts fit the elastic constants to them, and apply the published formulas."}, "values": {"longitudinal_sound_speed_of_a_polycrystal_in_km/s": 7.45, "shear_sound_speed_of_a_polycrystal_in_km/s": 4.65, "Debye_mean_of_the_sound_speeds_in_km/s": 5.09, "highest_sound_speed_in_any_direction_in_km/s": 8.96, "lowest_sound_speed_in_any_direction_in_km/s": 4.35, "acoustic_impedance_of_a_polycrystal_in_MRayl": 92.6, "Debye_temperature_from_the_elastic_constants_in_K": 721, "least_lattice_thermal_conductivity_at_300_K_by_Cahill's_model_in_W/(m_K)": 1.57, "lattice_thermal_conductivity_at_300_K_by_Slack's_formula_in_W/(m_K)": null}, "structure": {"cell": {"a": 2.921, "c": 7.513}, "sites": [["Re", "2c", "1/3", "2/3", 0.25], ["B", "4f", "1/3", "2/3", 0.5478]], "relaxed_in": "revPBE", "starting_structure": "a measured one from the Crystallography Open Database"}, "notes_on_the_results": {"notes": ["Sound, from the elastic constants by the DFT code's revPBE: in a polycrystal 7.45 km/s lengthwise and 4.65 in shear, from a bulk modulus of 332 GPa, a shear modulus of 268 GPa and a density of 12.44 g/cm³. Its acoustic impedance is 92.6 MRayl.", "The three waves' speeds in km/s are 7.09, 4.54 and 4.35 along a; 8.96, 4.54 and 4.54 along c. Over all directions they range from 4.35 to 8.96.", "Debye temperature: 721 K, from a mean speed of 5.09 km/s, which is over the single crystal's directions and weights the slowest waves most.", "Cahill's model gives 1.57 W/(m K) at 300 K for the conductivity that its lattice would have as a glass, which is roughly the least that it could have.", "In revPBE it is a metal, whose electrons carry and scatter heat, so Slack's estimate is left out."]}, "run_times": {"this_calculation": ["revPBE relaxation in a fixed cell for the elastic constants, 4 runs (6 atoms, 4,761 k-points): from 3 s (3 steps) to 27 s (4 steps) on 16 vCPUs (AMD EPYC), summing to 48 s."]}}